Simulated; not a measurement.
{"film": "amorphous SiOCN with 11% H", "gas": "Ne", "method": "Plane-wave PAW DFT in VASP 6.6.1, at Γ, in fixed periodic cells with one neutral molecule or atom of the gas. The learned potential PET-MAD-S 1.6, with D3, proposed the sites and paths, and chose the optimiser's steps. Any structure here was then relaxed on r²SCAN+rVV10's own forces, with a cutoff of 400 eV and VASP's standard PAW datasets for most non-metals. Those settings also gave the vibrations, and leave multiple bonds such as N₂'s about 1% too long. Energies are single points at those structures, with more accurate datasets and a cutoff of 600 eV, in r²SCAN+rVV10, rev-vdW-DF2, PBE0-D3(BJ) and r²SCAN. The last lacks long-range dispersion, and any of them may prefer another site or path than the first's. Spin is assumed to be absent. Energies have no zero-point or thermal term, unless they say so.", "cells": "The film is modelled by 5 periodic cells, with no surface, which were chosen from 12 for a low energy and a wide gap. Each was built from chosen groups, with no dangling bond, by Wooten, Winer and Weaire's bond switching on our own rough springs, at a chosen 2.25 g/cm³, so its chemistry is assumed, and a deposited film has more defects. The learned potential PET-MAD-S 1.6 then relaxed each, with or without a brief anneal, and kept whichever of 40 or more local disturbances lowered it, and r²SCAN+rVV10 relaxed it to zero stress. This case tried 5 of them, with their atoms relaxed again in VASP.", "check_against_measurements": "This case has no verdict of its own. r²SCAN+rVV10's medians, with zero-point energy, were compared with measurements by marks that were set beforehand. Plain, melt-quenched amorphous SiO₂ passes, against silica glass. For He, Ne, H₂, O₂, Ar and N₂ the barriers to diffusion are off by 0.11 eV (14%) on average, and the permeabilities, at 200 to 1,000 °C, by a factor of 5. With Kr too, the permeabilities' activation energies are off by 0.16 eV (19%). Ar's barriers are too high, and O₂'s and N₂'s too low. SiO₂ of ordinary density that was built by bond switching is too open: its permeabilities are about 30 times too high, and their activation energies just miss their mark of 25%. A looser set of four barriers to diffusion, whose real films may differ from these cells, is off by 44%, and misses its mark of 35%. He's in amorphous ZrSiO₄ is within 1%, and water's is too low by under 10% in SiO₂ and by about a quarter in porous SiCOH, but H₂'s in hydrogenated carbon is six times too high. Against membranes that probably have pores or defects, with no mark, the activation energies of He and H₂ in SiC:H are six to eight times too high, and in the most methylated SiCOH, He's is about 20% too high and CO₂'s a third of the measured one. So a deposited film may pass a gas far more easily than these cells do.", "known_errors": "These are of the barrier to permeation in r²SCAN+rVV10, with percentages of the values' mean size. A case's cells scatter by 0.42 eV (37%) on average, as a standard deviation, so a median of five is itself rough. In cells of 22 films, nearly all of light elements, eight k-points or single points in a second code (our DFT code) each moved it by under 0.01 eV (under 1%) on average. Relaxing at the final settings moved it by 0.02 eV (1%), mostly through one cell that fell by a fifth. In the learned potential, eight copies of the cell with one molecule lowered it by 0.04 eV (3%) on average, and by up to 0.12 eV, in the 20 that converged. A harder search from another seed gave the same value, to 0.03 eV, in 24 of 28 cells, a lower one in two, a higher one in one, and no path in one. ", "film_alone": {"atoms_in_a_cell": {"Si": 40, "O": 40, "N": 18, "C": 10, "H": 14}, "density_g_per_cm3": 2.34, "median_gap_at_Γ_eV": {"r²SCAN+rVV10": 4.68, "rev-vdW-DF2": 4.05, "PBE0-D3(BJ)": 6.46, "r²SCAN": 4.78}}, "definitions": "A cell's path is the lowest that was found on which the gas can go on without end, in any one direction, through the periodic film. A window is a narrow place between two voids, and a top is a maximum of the energy along a path. The barrier to permeation is the highest top's energy minus the free gas's, and is negative where the whole path lies below that. The barrier to diffusion is that top's energy minus the cell's lowest site's, for a gas that has come to equilibrium among the sites. The gas has to stay whole, with no new covalent bond, though it may bind to a metal's ion, and H₂O, NH₃, HF and H₂ to any cation. Nothing here includes pinholes, cracks, grain boundaries, pores wider than a cell or transport after a reaction, any of which can carry far more in a real film. The potential searched the windows, dropping any hop in which the gas reacts, and it alone shows that a path joins up. DFT converged those of its tops that could be the highest, and their rivals, and then relaxed to both sides of the highest. A ring is a loop of the film's bonds at that top. The gas is followed in straight lines from the top to the minima on both sides, and may cross the smallest ring well before or after the top, which counts only if that ring is still whole. A larger ring is also named if one was found around the gas at the top. A top's lowest vibration is taken for the one along the path, and is left out. The gas's vibrations are harmonic, with the film held. One whose force constant is negative or under 0.05 eV/Å² is listed as soft, and is raised to that wherever it's used. The film's strain energy is that of its atoms as they stand, with the gas taken away, minus the relaxed film's. Two of the film's atoms count as bonded up to 0.33 Å beyond their covalent radii's sum, but not a metal to a metal, Si or Ge, nor two cations that only share an edge. A bond is listed as broken or made only if their distance also changes by more than 0.5 Å.", "cells_with_a_value": 5, "median_barrier_to_permeation_eV": {"r²SCAN+rVV10": 0.28, "rev-vdW-DF2": 0.43, "PBE0-D3(BJ)": 0.34, "r²SCAN": 0.38}, "methods_with_dispersion_agree_on_that": {"on_the_sign": true, "spread_eV": 0.15, "as_a_percent_of_r²SCAN+rVV10's": 54}, "median_barrier_to_diffusion_eV": {"r²SCAN+rVV10": 0.43, "rev-vdW-DF2": 0.54, "PBE0-D3(BJ)": 0.44, "r²SCAN": 0.44}, "r²SCAN+rVV10's_medians_with_the_gas's_zero-point_energy_eV": {"permeation": 0.31, "diffusion": 0.44}, "rough_permeability": {"about": "By transition-state theory at each cell's highest top alone: (kT/h) × (q_top/q_gas) × exp(−E/kT) × L²/(3V) ÷ RT. E is the barrier to permeation with no zero-point energy, L the path's repeat and V the cell's volume. q_top is the partition function of the gas's vibrations there, less the lowest, and q_gas the free ideal gas's in a unit volume, both from the bottoms of their wells. Every method takes r²SCAN+rVV10's vibrations. For a dilute gas, the flux through a film is this times the difference in pressure, divided by the thickness. It leaves out other paths and tops, tunnelling, the film's own motion and any change in the film on heating. It's therefore uncertain by a power of ten at best, and by many where the barrier is high, the film is cold or the cells differ.", "median_log10_of_mol_per_m_s_Pa": {"25 °C": {"r²SCAN+rVV10": -18.8, "rev-vdW-DF2": -21.2, "PBE0-D3(BJ)": -19.8, "r²SCAN": -20.4}, "200 °C": {"r²SCAN+rVV10": -16.9, "rev-vdW-DF2": -18.5, "PBE0-D3(BJ)": -17.5, "r²SCAN": -17.9}, "400 °C": {"r²SCAN+rVV10": -15.9, "rev-vdW-DF2": -17.0, "PBE0-D3(BJ)": -16.4, "r²SCAN": -16.6}}, "r²SCAN+rVV10's_in_each_cell": {"25 °C": [-13.9, -18.8, -19.8, -12.9, -31.3], "200 °C": [-13.7, -16.9, -17.5, -13.1, -24.9], "400 °C": [-13.6, -15.9, -16.3, -13.2, -21.7]}}, "by_cell": {"cell 1": {"search": "The potential tried 71 windows and relaxed 15 hops among 16 sites, in 4,642 force calls. The path repeats after 11.7 Å. DFT was run at 3 of its 4 tops, and at 0 of rival paths.", "highest_top": {"energy_above_the_free_gas_eV": {"r²SCAN+rVV10": 0.01, "rev-vdW-DF2": 0.11, "PBE0-D3(BJ)": 0.1, "r²SCAN": 0.1}, "r²SCAN+rVV10": {"it_is": "a converged saddle", "zero-point_energy_above_the_free_gas's_eV": 0.02, "gas's_wavenumbers_per_cm": [140, 150], "nearest_contacts_Å": "Ne···H 2.23, Ne···O 2.59, Ne···O 2.71, Ne···H 2.88, Ne···C 2.94, Ne···O 2.95", "gas's_Bader_charge": -0.02, "from_its_centre_to_the_untouched_film's_nearest_atom_Å": 2.13, "film's_largest_move_Å": "H 0.12", "film's_strain_energy_eV": 0.01, "film's_bonds_changed": "none", "film's_atoms_within_4_Å_of_that_centre": "H -1.52 -0.90 -1.36; O 0.71 -1.09 2.24; O 1.27 2.00 -1.32; H -0.36 -2.09 -1.96; C -1.42 -1.94 -1.69; O -1.29 2.50 -0.87; Si 0.24 2.98 -0.52; N 0.73 2.77 1.12; O -0.63 -2.95 1.00; Si -1.76 -2.99 -0.16; Si 0.03 -2.59 2.43; H 0.85 0.08 -3.52; Si 1.95 -0.49 3.10; H 0.12 3.25 1.78; H -1.50 1.79 2.93; Si 2.25 2.48 1.89; O -3.04 -2.29 0.67; Si 2.28 1.85 -2.62; N 2.74 0.99 2.66"}}, "barrier_to_diffusion_eV": {"r²SCAN+rVV10": 0.16, "rev-vdW-DF2": 0.22, "PBE0-D3(BJ)": 0.19, "r²SCAN": 0.16}, "the_step_across_that_top_in_r²SCAN+rVV10": {"gas's_move_Å": 4.9, "film's_largest_move_Å": 0.0, "smallest_ring_found_that_the_gas_passes_through": "Si₈CN₂O₅", "top_above_the_minima_on_its_two_sides,_at_the_relaxations'_settings_eV": [0.15, 0.15]}}, "cell 2": {"search": "The potential tried 72 windows and relaxed 18 hops among 24 sites, in 7,900 force calls. The path repeats after 11.4 Å. DFT was run at 2 of its 5 tops, and at 1 of rival paths.", "highest_top": {"energy_above_the_free_gas_eV": {"r²SCAN+rVV10": 0.28, "rev-vdW-DF2": 0.43, "PBE0-D3(BJ)": 0.34, "r²SCAN": 0.38}, "r²SCAN+rVV10": {"it_is": "a converged saddle", "zero-point_energy_above_the_free_gas's_eV": 0.02, "gas's_wavenumbers_per_cm": [140, 240], "nearest_contacts_Å": "Ne···H 1.99, Ne···H 2.03, Ne···H 2.56, Ne···N 2.57, Ne···H 2.60, Ne···N 2.66", "gas's_Bader_charge": -0.03, "from_its_centre_to_the_untouched_film's_nearest_atom_Å": 1.61, "film's_largest_move_Å": "H 0.47", "film's_strain_energy_eV": 0.1, "film's_bonds_changed": "none", "film's_atoms_within_4_Å_of_that_centre": "H -1.50 -1.19 0.53; H 0.57 1.49 -1.27; H 1.09 1.06 2.06; N 1.43 1.24 -1.75; H 1.55 -1.38 -1.57; N 0.35 0.59 2.57; N -1.59 -2.14 0.18; O -0.31 -2.07 2.38; Si 0.63 -1.01 3.13; N -1.67 -1.42 -2.61; C 1.42 -2.18 -2.31; O 2.14 2.76 0.22; Si -0.77 -3.16 1.31; Si -2.42 -2.30 -1.29; H 1.46 -3.25 0.35; Si 2.71 2.25 -1.22; Si -0.07 -1.74 -3.33; Si 1.25 1.05 -3.43; H 1.29 -3.12 -1.76; Si -0.73 1.54 3.49; O 2.17 -1.49 2.92"}}, "barrier_to_diffusion_eV": {"r²SCAN+rVV10": 0.43, "rev-vdW-DF2": 0.54, "PBE0-D3(BJ)": 0.44, "r²SCAN": 0.44}, "the_step_across_that_top_in_r²SCAN+rVV10": {"gas's_move_Å": 5.2, "film's_largest_move_Å": 0.0, "smallest_ring_found_that_the_gas_passes_through": "Si₉N₆O₃", "top_above_the_minima_on_its_two_sides,_at_the_relaxations'_settings_eV": [0.44, 0.4]}}, "cell 3": {"search": "The potential tried 71 windows and relaxed 10 hops among 16 sites, in 5,530 force calls. The path repeats after 11.6 Å. DFT was run at 1 of its 4 tops, and at 0 of rival paths.", "highest_top": {"energy_above_the_free_gas_eV": {"r²SCAN+rVV10": 0.35, "rev-vdW-DF2": 0.5, "PBE0-D3(BJ)": 0.44, "r²SCAN": 0.46}, "r²SCAN+rVV10": {"it_is": "a converged saddle", "zero-point_energy_above_the_free_gas's_eV": 0.02, "gas's_wavenumbers_per_cm": [110, 250], "nearest_contacts_Å": "Ne···H 2.28, Ne···O 2.49, Ne···N 2.56, Ne···H 2.57, Ne···Si 2.74, Ne···Si 2.88", "gas's_Bader_charge": -0.04, "from_its_centre_to_the_untouched_film's_nearest_atom_Å": 2.07, "film's_largest_move_Å": "H 0.95", "film's_strain_energy_eV": 0.19, "film's_bonds_changed": "none", "film's_atoms_within_4_Å_of_that_centre": "H 0.42 -0.02 -2.24; O 2.16 -1.23 0.22; N -2.51 0.53 -0.09; H 0.35 0.13 2.55; Si 2.49 0.14 1.14; Si -2.18 1.31 1.36; C 0.92 0.83 -2.71; O -0.91 2.15 1.93; H -2.67 1.15 -0.87; O -2.16 -1.55 -1.60; C 1.39 0.42 2.75; N 2.82 1.37 -0.08; H 0.22 1.67 -2.69; Si -3.05 -1.05 -0.36; O 1.21 -2.11 -2.28; Si 2.40 1.48 -1.82; Si 2.30 -2.33 -1.02; O -2.46 0.21 2.54; N -2.80 -2.00 1.05; H 1.79 -0.43 3.33"}}, "barrier_to_diffusion_eV": {"r²SCAN+rVV10": 0.5, "rev-vdW-DF2": 0.61, "PBE0-D3(BJ)": 0.53, "r²SCAN": 0.52}, "the_step_across_that_top_in_r²SCAN+rVV10": {"gas's_move_Å": 8.4, "film's_largest_move_Å": 0.1, "smallest_ring_found_that_the_gas_passes_through": "Si₈C₂NO₅", "top_above_the_minima_on_its_two_sides,_at_the_relaxations'_settings_eV": [0.48, 0.48]}}, "cell 4": {"search": "The potential tried 72 windows and relaxed 26 hops among 31 sites, in 4,398 force calls. The path repeats after 11.8 Å. DFT was run at 9 of its 9 tops, and at 2 of rival paths.", "highest_top": {"energy_above_the_free_gas_eV": {"r²SCAN+rVV10": -0.04, "rev-vdW-DF2": 0.06, "PBE0-D3(BJ)": 0.04, "r²SCAN": 0.05}, "r²SCAN+rVV10": {"it_is": "the highest of a few structures that were relaxed across the path, as no saddle converged near the proposed one", "zero-point_energy_above_the_free_gas's_eV": 0.02, "gas's_wavenumbers_per_cm": [120, 140], "nearest_contacts_Å": "Ne···H 2.30, Ne···O 2.67, Ne···O 2.73, Ne···O 2.95, Ne···Si 3.01, Ne···C 3.02", "gas's_Bader_charge": -0.02, "from_its_centre_to_the_untouched_film's_nearest_atom_Å": 2.25, "film's_largest_move_Å": "H 0.06", "film's_strain_energy_eV": 0.01, "film's_bonds_changed": "none", "film's_atoms_within_4_Å_of_that_centre": "H 2.24 0.40 0.28; O -1.30 -2.29 -0.43; O -1.53 2.24 0.33; O 0.95 2.79 -0.06; Si -0.51 2.86 -0.79; C 2.89 -0.32 0.79; O -0.38 2.14 -2.29; H 2.56 -0.41 1.83; O -2.74 -1.38 1.40; Si -0.14 -3.40 -0.16; Si -2.87 -1.88 -0.16; N 1.59 -3.05 0.05; Si 3.01 -1.97 0.00; O -3.49 -0.82 -1.22"}}, "barrier_to_diffusion_eV": {"r²SCAN+rVV10": 0.09, "rev-vdW-DF2": 0.17, "PBE0-D3(BJ)": 0.13, "r²SCAN": 0.1}, "the_step_across_that_top_in_r²SCAN+rVV10": {"gas's_move_Å": 4.5, "film's_largest_move_Å": 0.0, "smallest_ring_found_that_the_gas_passes_through": "Si₁₁C₂N₂O₇", "top_above_the_minima_on_its_two_sides,_at_the_relaxations'_settings_eV": [0.08, 0.08]}}, "cell 5": {"search": "The potential tried 71 windows and relaxed 10 hops among 28 sites, in 6,839 force calls. The path repeats after 11.4 Å. DFT was run at 1 of its 3 tops, and at 0 of rival paths.", "highest_top": {"energy_above_the_free_gas_eV": {"r²SCAN+rVV10": 1.0, "rev-vdW-DF2": 1.19, "PBE0-D3(BJ)": 1.14, "r²SCAN": 1.13}, "r²SCAN+rVV10": {"it_is": "a converged saddle", "zero-point_energy_above_the_free_gas's_eV": 0.04, "gas's_wavenumbers_per_cm": [210, 360], "nearest_contacts_Å": "Ne···O 2.31, Ne···O 2.31, Ne···O 2.36, Ne···O 2.45, Ne···O 2.77, Ne···Si 2.77", "gas's_Bader_charge": -0.04, "from_its_centre_to_the_untouched_film's_nearest_atom_Å": 1.73, "film's_largest_move_Å": "H 1.27", "film's_strain_energy_eV": 0.43, "film's_bonds_changed": "none", "film's_atoms_within_4_Å_of_that_centre": "O 0.78 2.15 -0.31; O 1.13 -2.01 -0.05; O -1.38 -1.66 0.96; O -1.87 1.41 -0.73; O 2.73 0.24 0.38; Si -0.18 -2.69 0.64; Si -0.70 2.55 -0.84; Si 2.33 1.73 -0.18; Si -2.83 -1.15 1.44; Si -3.33 1.41 0.03; N -3.66 -0.24 0.25; Si 2.49 -2.66 -0.64; O -1.22 3.56 0.32; O -0.66 -3.69 -0.55; O -0.35 2.62 2.76; O 2.88 1.85 -1.71; O -2.64 -0.24 2.78"}}, "barrier_to_diffusion_eV": {"r²SCAN+rVV10": 1.15, "rev-vdW-DF2": 1.29, "PBE0-D3(BJ)": 1.22, "r²SCAN": 1.18}, "the_step_across_that_top_in_r²SCAN+rVV10": {"gas's_move_Å": 5.8, "film's_largest_move_Å": 0.0, "smallest_ring_found_that_the_gas_passes_through": "Si₇N₂O₅", "top_above_the_minima_on_its_two_sides,_at_the_relaxations'_settings_eV": [1.15, 1.15]}}}, "run_times": ["r²SCAN+rVV10 relaxation and vibrations of the free gas, in VASP (1 atoms): 50 s on 16 vCPUs (AMD EPYC).", "single points in r²SCAN+rVV10, then rev-vdW-DF2, then r²SCAN, then PBE0-D3(BJ), in VASP, 16 runs (1 to 123 atoms): 209 to 2,182 s each on 16 vCPUs (AMD EPYC, Intel Xeon).", "r²SCAN+rVV10 relaxation of the film alone, in VASP, 7 runs (122 atoms): 182 to 496 s each on 16 vCPUs (AMD EPYC, Intel Xeon).", "the search for sites and paths with the learned potential PET-MAD-S 1.6, 5 runs (123 atoms): 789 to 2,143 s each on 16 vCPUs (AMD EPYC).", "r²SCAN+rVV10 relaxation of the gas at a site, in VASP, 20 runs (123 atoms): 169 to 607 s each on 16 vCPUs (AMD EPYC, Intel Xeon).", "r²SCAN+rVV10 search for the saddle at a top, in VASP, 19 runs (123 atoms): 352 to 2,372 s each on 16 vCPUs (AMD EPYC, Intel Xeon).", "r²SCAN+rVV10 relaxations from both sides of the highest top, in VASP, 5 runs (123 atoms): 1,181 to 1,912 s each on 16 vCPUs (AMD EPYC, Intel Xeon).", "single points in r²SCAN+rVV10, in VASP, 10 runs (122 atoms): 172 to 346 s each on 16 vCPUs (AMD EPYC, Intel Xeon).", "r²SCAN+rVV10 vibrations of the gas in the held film, in VASP, 10 runs (123 atoms): 378 to 660 s each on 16 vCPUs (AMD EPYC, Intel Xeon)."]}